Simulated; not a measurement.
{"formula": "Ti3Pt4Zn2", "space_group": "C2/m", "property": "electric field gradients and quadrupole couplings", "method": {"name": "r²SCAN", "program": "dft", "known_error": "These runs use's own PAW data, which differ from the ground state's."}, "notes": ["The gradients are for atoms at rest. Vzz is the tensor's principal value of largest size. A coupling is the size of eQVzz/h, for the isotope's tabulated quadrupole moment Q (Stone, IAEA, INDC(NDS)-0833, 2021). A site's number counts its element's sites in the structure's order.", "Spin–orbit coupling is left out, which can move the gradients at and beside Pt. In our tests it moved some heavy elements' by next to nothing, and Bi's in Bi₂Se₃ by over half."], "caution": "Some of these results are doubtful; see the notes after them.", "values": {"sites": {"Ti1": {"Vzz_1e21_V_per_m2": -1.93, "asymmetry": 0.31, "isotope": "49Ti", "quadrupole_coupling_size_MHz": 11.5, "highest_NQR_line_MHz": 2.44}, "Ti2": {"Vzz_1e21_V_per_m2": 3.29, "asymmetry": 0.6, "isotope": "49Ti", "quadrupole_coupling_size_MHz": 19.7, "highest_NQR_line_MHz": 4.06}, "Pt1": {"Vzz_1e21_V_per_m2": -10.4, "asymmetry": 0.41, "Vzz_axis": "at 71° to its shortest bond (to Ti)"}, "Pt2": {"Vzz_1e21_V_per_m2": 9.63, "asymmetry": 0.01, "Vzz_axis": "along c (along its bonds to Ti and Zn)"}, "Zn": {"Vzz_1e21_V_per_m2": -3.28, "asymmetry": 0.51, "isotope": "67Zn", "quadrupole_coupling_size_MHz": 9.67, "highest_NQR_line_MHz": 2.77}}}, "structure": {"cell": {"a": 7.733, "b": 4.518, "c": 8.241, "beta": 102.09}, "sites": [["Ti", "2a", 0, 0, 0], ["Ti", "4i", 0.3635, 0, 0.2474], ["Pt", "4i", 0.0371, 0, 0.3186], ["Pt", "4i", 0.3151, 0, 0.9229], ["Zn", "4i", 0.2762, 0, 0.5901]], "relaxed_in": "r²SCAN", "starting_structure": "a calculated one from the Alexandria database"}, "ground_state": {"method": "r²SCAN", "program": "dft", "energy_above_hull_meV_per_atom": 83, "magnetic_order": "none"}, "notes_on_the_results": {"notes": ["By Löwdin's projections in the DFT code, Pt1's d orbitals hold 9.05 electrons, and dxy + dx²−y² − (dxz + dyz)/2 − dz² is +0.02, with z along the axis of Vzz; Pt2's d orbitals hold 8.97 electrons, and dxy + dx²−y² − (dxz + dyz)/2 − dz² is 0.00, with z along the axis of Vzz. These counts move charge from anions to cations, so they compare only between sites with like neighbours, and to about 0.03 electron. A positive imbalance makes Vzz more positive, but uneven p orbitals, which aren't counted, often outweigh it.", "The gradient at Pt1 and Pt2 is what is left of large parts that cancel.", "At Ti1, Ti2 and Zn, a coarser mesh of k-points may change the gradient by up to a quarter, or by 0.04 × 10²¹ V/m² where it is small.", "We haven't compared a gradient at Pt1 and Pt2 with measurement, so the known error doesn't cover it."]}, "run_times": {"this_property": ["r²SCAN single point with electric field gradients (9 atoms, 2,888 k-points): 43 s on 16 vCPUs (Intel Xeon).", "r²SCAN single point with electric field gradients on a coarser k-mesh as a check (9 atoms, 1,372 k-points): 2.4 min on 4 vCPUs (Intel Xeon).", "r²SCAN single point (9 atoms, 605 k-points): 15 s on 16 vCPUs (AMD EPYC).", "Together these used 25 vCPU-minutes."]}}